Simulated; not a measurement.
{"formula": "BaInGa", "space_group": "P4/nmm", "property": "plasma frequency and Fermi velocity", "method": {"name": "r²SCAN", "program": "The DFT code and BoltzTraP2 26.3.1", "known_error": "In our tests on 28 metals, its plasma frequencies missed the measured ones by 13% in the median and were mostly too high, most of all in the magnets Fe and FeSn, at 1.7 and 2.6 times the measured."}, "notes": ["BoltzTraP2 interpolated the bands from 13398 irreducible k-points. The sums over the Fermi surface are at 300 K, without spin–orbit coupling. The plasma frequency is Drude's, unscreened. All electrons are taken to have one mean free path λ, which isn't calculated. Correlations that make electrons heavier are left out."], "caution": "Some of these results are doubtful; see the notes after them.", "values": {"plasma_frequency_eV": 2.66, "rms_fermi_velocity_1e5_m_per_s": 7.08, "resistivity_times_mean_free_path_1e-16_ohm_m2": 52.8, "lowest_plasma_frequency_eV": 0.95, "highest_plasma_frequency_eV": 3.19, "resistivity_times_mean_free_path_along_best_axis_1e-16_ohm_m2": 37.7, "resistivity_times_mean_free_path_along_worst_axis_1e-16_ohm_m2": 262}, "structure": {"origin_choice": 2, "cell": {"a": 4.749, "c": 8.186}, "sites": [["Ba", "2c", 0.25, 0.25, 0.3234], ["In", "2a", 0.75, 0.25, 0], ["Ga", "2c", 0.25, 0.25, 0.7868]], "relaxed_in": "r²SCAN", "starting_structure": "a calculated one from the Alexandria database"}, "ground_state": {"method": "r²SCAN", "program": "dft", "energy_above_hull_meV_per_atom": 76, "magnetic_order": "none"}, "notes_on_the_results": {"notes": ["The plasma frequency is 3.19 eV in the ab plane and 0.95 along c, with a root mean square of 2.66. On their own k-mesh, these sums have 0.17 states per eV and atom at the Fermi level.", "The resistivity times λ is 37.7 × 10⁻¹⁶ Ω m² in the ab plane and 262 along c, with a harmonic mean of 52.8.", "These figures aren't quite converged: between the two densest k-meshes that were used, the lowest, the middle and the highest plasma frequency differ by 0.00, 0.10 and 0.10 eV, and their root mean square by 3%.", "The remaining notes are on the crystal's structure and ground state.", "Another structure of this formula, one from the Materials Project in space group C2/m, lies 42 meV per atom below the crystal."]}, "run_times": {"this_property": ["r²SCAN single point with band energies, 2 runs (6 atoms, 294 k-points): 15 s (bands at 50 k-points) and 17 s (bands at 126 k-points) on 4 vCPUs (Intel Xeon).", "r²SCAN single point with band energies, 15 runs (6 atoms, 294 k-points): from 8 s (bands at 320 k-points) to 87 s (bands at 3,349 k-points) on 16 vCPUs (Intel Xeon), summing to 8.5 min.", "BoltzTraP2, band interpolation and Boltzmann transport, 5 runs (6 atoms): from 3 s (4 bands, 50 irreducible k-points) to 20 s (3 bands, 1,785 irreducible k-points) on 4 vCPUs (AMD EPYC), summing to 36 s.", "BoltzTraP2, band interpolation and Boltzmann transport, 2 runs (6 atoms, 3 bands): 1.9 min (4,830 irreducible k-points) and 16 min (13,398 irreducible k-points) on 32 vCPUs.", "Together these used 12 vCPU-hours."]}}